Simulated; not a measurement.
{"formula": "Ca11Mn2N10", "space_group": "Cm", "property": "effective masses", "method": {"name": "r²SCAN without spin–orbit coupling or phonons, as the bare bands' conductivity masses, averaged over each edge's carriers at 300 K", "program": "The DFT code and BoltzTraP2 26.3.1", "known_error": "We have no test on magnets or on bands as narrow as its electrons' and holes', whose masses depend strongly on the functional, and whose real carriers often hop as small polarons."}, "notes": ["A carrier's mass is the harmonic mean over directions.", "The distance to the next band is the least at one k-point, among the states within 0.1 eV of the edge.", "A density-of-states mass is that of one band with both spins which would hold as many carriers.", "The moments are held in their order, which a real crystal may have lost at 300 K. Another order, even of nearly the same energy, can halve or double a heavy mass.", "Values are capped at 50 mₑ. A heavier mass is only rough, and the interpolation's noise can make it far too light.", "Coordinates of k are in the reciprocal axes of the conventional cell.", "The remaining notes are on the crystal's structure and ground state.", "r²SCAN can choose the wrong magnetic order, or give one to a crystal that really has none."], "caution": "Some of these results are doubtful; see the notes after them.", "values": {"electron_mass_mₑ": 4.9, "electron_masses_by_direction_mₑ": {"along b": 3.2, "along a": 3.3, "normal to the ab plane": "over 50"}, "electron_density_of_states_mass_mₑ": 2.7, "effective_density_of_conduction_states_at_300_K_per_cm3": 1.1e+20, "conduction_bottom_at": "zone-boundary point k = (0, 1, 0)", "distance_to_the_next_conduction_band_of_its_spin_eV": 0.08, "distance_to_the_conduction_bottom_of_the_other_spin_eV": 0.59, "hole_mass_mₑ": 5.2, "hole_masses_by_direction_mₑ": {"along a": 3.2, "along b": 4.0, "normal to the ab plane": "over 50"}, "hole_density_of_states_mass_mₑ": 2.8, "effective_density_of_valence_states_at_300_K_per_cm3": 1.2e+20, "valence_top_at": "zone-boundary point k = (0, 1, 0)", "distance_to_the_next_valence_band_of_its_spin_eV": 0.09, "distance_to_the_valence_top_of_the_other_spin_eV": 0.31}, "structure": {"cell": {"a": 6.327, "b": 10.416, "c": 12.293, "beta": 93.53}, "sites": [["Ca", "2a", 0, 0, 0], ["Ca", "2a", 0.2025, 0, 0.3627], ["Ca", "2a", 0.4202, 0, 0.6184], ["Ca", "4b", 0.017, 0.1951, 0.6103], ["Ca", "4b", 0.1007, 0.3066, 0.3794], ["Ca", "4b", 0.4097, 0.2154, 0.8655], ["Ca", "4b", 0.4544, 0.1965, 0.1186], ["Mn", "2a", 0.7884, 0, 0.2407], ["Mn", "2a", 0.8301, 0, 0.7476], ["N", "2a", 0.0878, 0, 0.7282], ["N", "2a", 0.5148, 0, 0.2555], ["N", "4b", 0.1637, 0.1965, 0.9957], ["N", "4b", 0.1873, 0.3577, 0.7296], ["N", "4b", 0.3073, 0.166, 0.494], ["N", "4b", 0.4088, 0.3575, 0.2641]], "relaxed_in": "r²SCAN", "starting_structure": "a calculated one from the Alexandria database"}, "ground_state": {"method": "r²SCAN", "program": "dft", "energy_above_hull_meV_per_atom": 79, "magnetic_order": "ferromagnetic", "kind_of_order_is_decided_in_this_method": false}, "notes_on_the_results": {"notes": ["Electrons, whose edge lies at the zone-boundary point k = (0, 1, 0): 3.21 mₑ along b, 3.29 along a and 440 normal to the ab plane, with a harmonic mean of 4.86. Their density-of-states mass, that of one band with both spins which would hold as many carriers as all their valleys do, is 2.74 mₑ. At the edge's own wavevector, the next band of its spin lies 0.23 eV higher. Among the states within 0.1 eV of the edge, that vertical distance falls to about 0.08 eV. The other spin's edge lies about 0.59 eV higher.", "Holes, whose edge lies at the zone-boundary point k = (0, 1, 0): 3.17 mₑ along a, 4.05 along b and 74 normal to the ab plane, with a harmonic mean of 5.21. Their density-of-states mass, that of one band with both spins which would hold as many carriers as all their valleys do, is 2.85 mₑ. At the edge's own wavevector, the next band of its spin lies 0.21 eV lower. Among the states within 0.1 eV of the edge, that vertical distance falls to about 0.09 eV. The other spin's edge lies about 0.31 eV lower.", "The gap of these bands, 0.40 eV, is well under HSE06's, 1.54, but HSE06 can overstate the gaps of such compounds, so either may be the nearer.", "The real crystal may be a metal, without these band edges.", "The remaining notes are on the crystal's structure and ground state.", "The magnetic order is undecided, since the lowest states are too close to rank with confidence.", "Without a U, the gap in r²SCAN of a compound with moments on an open d shell can be several times too narrow."]}, "run_times": {"this_property": ["r²SCAN single point with band energies, 4 runs (23 atoms, 96 k-points, spin-polarised): from 67 s (bands at 44 k-points) to 3.0 min (bands at 320 k-points) on 16 vCPUs (AMD EPYC), summing to 8.8 min.", "BoltzTraP2, band interpolation and Boltzmann transport (23 atoms, 6 bands, 159 irreducible k-points): 4 s on 4 vCPUs (AMD EPYC).", "Together these used 2.3 vCPU-hours."]}}